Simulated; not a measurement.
{"step": "CCHCHCCCHO* → CCHCHCCCO* + H*", "face": "Rh(211)", "about": "Part of a network of reactions for the thermal atomic layer deposition of Rh on itself. The slab was cut from the crystal at rev-vdW-DF2's lattice (a = 3.811 Å), and is 8.4 Å thick, with its lowest 50% of atoms held. It has (111) terraces three atoms wide, between (100) steps. In rev-vdW-DF2's tests of this slab with Cl, CO and an adatom, a finer k-mesh than the energies' moved an energy of adsorption by up to 0.02 eV (1.3%), a wider cell (where the site was the same) by 0.006 eV (0.4%), and more held layers by 0.03 eV (1.7%), where the percentages are of those energies' mean size. The clean slab has no moment in rev-vdW-DF2, but r²SCAN+rVV10 has a magnetic state that is 2 meV an atom lower, which isn't used.", "method": "Plane-wave PAW DFT in our DFT code. rev-vdW-DF2 made the structures and vibrations, from starts that learned potentials proposed, and r²SCAN+rVV10, optB88-vdW and RPBE are single points on those structures. optB88-vdW is close kin to rev-vdW-DF2, so their agreement shows little, and RPBE has no dispersion, so it binds large fragments too weakly. A star marks what is adsorbed. Each fragment is alone in its cell on a clean face, where a film that grows is crowded and rough. Energies are electronic, with no zero-point energy unless they say so. The slab is Rh72, with its lowest 36 atoms held, in a cell of 1.07 nm² by 25 Å, with a dipole correction. Its k-mesh is 2×2 shifted for structures and 3×3 for energies, which are extrapolated from a Gaussian smearing of 0.2 eV. Each energy had a search for lower electronic states. rev-vdW-DF2's also tested for a magnet, and the other methods have spin only where it found one. Wavenumbers are with the slab held still, so by the reduced mass the stretch of a bond to one of its atoms is too low, by up to about half where that atom is much the lighter. Reactants and products are each at their lowest found, and apart, from runs that aren't among those timed here. Atoms count as bonded within 1.22 times the sum of their covalent radii plus 0.1 Å, and hollows of different stacking aren't told apart.", "search": "The learned potential PET-MAD began 18 scans and 40 guesses with the bonds half made, and refined the lowest, which it also tried at 24 other places. Another learned potential climbed from 32 copies of the lowest tops. DFT tried 4 of the lowest paths, and a lower one may exist. Moves between sites and conformers are taken to be faster than the step. One calculator jumped between all these structures, which is the likely cause of any warning on its trajectory's energy.", "known_errors": ["Against 15 barriers of small molecules on Ru, Rh, Ir and NiAl, derived from measurements (three are those of functionals that match molecular beams, one of them RPBE), the mean absolute error was 0.41 eV (46% of the mean size) in rev-vdW-DF2, 0.50 (55%) in r²SCAN+rVV10, 0.35 (39%) in optB88-vdW and 0.16 (18%) in RPBE. On average rev-vdW-DF2 put the 7 from the gas 0.56 eV (77%) too low, the 5 splittings on the surface 0.29 eV (31%) too low and the 3 recombinations 0.28 eV (22%) too high. In rev-vdW-DF2, 29 differences between them of over 0.2 eV (0.87 on average) were 58% off, and 86% had the right sign. So rev-vdW-DF2 missed our pass mark (0.2 eV and 25%, with differences under 50% off and 85% right in sign). RPBE met it. Trends between faces are barely tested. No measured case had a halogen, a precursor or a large ligand, or was on Mo or a silicide.", "A random 162 steps were searched again on PET-MAD alone, about three times as hard and from another seed. In rev-vdW-DF2 its top was over 0.1 eV lower (about 14% of a typical barrier) in 24, and that much higher in 11. Only 10 of the lower ones were converged saddles that lead to the products, and those were at most 0.5 eV lower.", "As a test of the program alone, VASP made r²SCAN+rVV10 single points on the same structures for 1099 steps of smaller fragments without spin. Its barriers differed from our DFT code's by a mean 0.004 eV (0.6% of their mean size), and by at most 0.03."], "outcome": "The top is a saddle that was converged on DFT's forces, with a negative curvature along its mode. DFT relaxations from its two sides gave the structures before and after it. Those could stop at 0.05 eV/Å, so either may be a shelf and no true minimum.", "top_above_the_reactants_eV": {"rev-vdW-DF2": 0.64, "r²SCAN+rVV10": 0.56, "optB88-vdW": 0.76, "RPBE": 0.78, "range": "0.22 eV, 32% of their mean size (0.20 eV without RPBE)"}, "reaction_energy_eV": {"rev-vdW-DF2": 0.04, "r²SCAN+rVV10": -0.07, "optB88-vdW": 0.15, "RPBE": 0.14, "range": "0.22 eV, of values near zero (0.22 eV without RPBE)", "signs": "differ"}, "rates": {"about": "By transition-state theory, at kT/h over the highest in free energy of the top and the two sides, with no tunnelling, diffusion or count of equivalent paths. Where two fragments meet, a constant is per site, and is to be multiplied by both coverages. The adsorbate's atoms vibrate harmonically on a rigid slab, with imaginary modes and those under 50 cm⁻¹ raised to that, which understates the entropy of what is loosely bound.", "°C": [200, 300, 400], "forward": {"rev-vdW-DF2_zero_point_change_to_the_top_eV": -0.15, "rev-vdW-DF2_prefactor_over_the_top_at_300_°C_per_s": "4.9e+12", "log10_rate_constant_per_s": {"rev-vdW-DF2": [7.4, 8.4, 9.1], "r²SCAN+rVV10": [8.2, 9.0, 9.6], "optB88-vdW": [6.1, 7.3, 8.1], "RPBE": [5.9, 7.1, 8.0], "range": [2.3, 1.9, 1.6], "range_without_RPBE": [2.1, 1.7, 1.5]}}, "backward": {"rev-vdW-DF2_zero_point_change_to_the_top_eV": 0.0, "rev-vdW-DF2_prefactor_over_the_top_at_300_°C_per_s": "4.9e+12", "log10_rate_constant_per_s": {"rev-vdW-DF2": [6.3, 7.4, 8.2], "r²SCAN+rVV10": [5.8, 7.1, 7.9], "optB88-vdW": [6.1, 7.3, 8.1], "RPBE": [5.9, 7.1, 7.9], "range": [0.5, 0.3, 0.3], "range_without_RPBE": [0.5, 0.3, 0.3]}}}, "in_rev-vdW-DF2": {"apart": {"CCHCHCCCHO*": "C to 3 Rh; C to 1 Rh (×2); C to 2 Rh (×2); O to 1 Rh", "CCHCHCCCO*": "C to 3 Rh (×2); C to 1 Rh (×2); C to 2 Rh (×2); O to 1 Rh", "H*": "H to 2 Rh"}, "along_the_path": {"before": {"eV_against_the_top_on_the_structures_mesh": -0.64, "parting_C8–H9_Å": 1.11, "bonded": "C to 3 Rh; C to 1 Rh (×2); C to 2 Rh (×2); O to 1 Rh"}, "top": {"eV_against_the_top_on_the_structures_mesh": 0.0, "parting_C8–H9_Å": 1.53, "bonded": "C to 3 Rh (×2); C to 1 Rh (×2); C to 2 Rh (×2); H to 1 Rh; O to 1 Rh"}, "after": {"eV_against_the_top_on_the_structures_mesh": -0.54, "parting_C8–H9_Å": 2.86, "bonded": "C to 3 Rh (×2); C to 1 Rh (×2); C to 2 Rh (×2); H to 3 Rh; O to 1 Rh"}}, "at_the_top": {"bonds_to_the_slab_Å": {"C1–Rh(s)": [1.95, 1.98, 2.06], "C2–Rh(s)": [2.28], "C4–Rh(s)": [2.19], "C6–Rh(s)": [2.05, 2.05], "C7–Rh(s)": [2.06, 2.14], "C8–Rh(s)": [2.16, 2.38, 2.47], "H9–Rh(s)": [1.65], "O10–Rh(s)": [2.14]}, "own_bonds_Å": {"C1–C2": 1.45, "C2–C4": 1.45, "C4–C6": 1.43, "C6–C7": 1.42, "C7–C8": 1.45, "C8–O10": 1.26}, "bader_charge_e": -1.01, "bader_charges_e": {"C1": -0.3, "C2": -0.07, "C4": -0.05, "C6": -0.19, "C7": -0.17, "C8": 0.68, "O10": -1.04}, "work_function_eV": {"clean": 5.15, "with_it": 4.83}, "d_band_centre_of_the_bonded_atoms_when_clean_eV": -1.78, "largest_move_of_a_slab_atom_Å": 0.25, "wavenumbers_cm-1": "721i 159 192 273 283 318 352 379 387 399 456 497 531 574 642 679 702 756 833 903 977 1043 1086 1241 1271 1402 1418 1737 3023 3061", "structure_Å": "C1 0.00 0.00 0.09; C2 -0.57 -0.63 1.26; H3 -1.06 -0.02 2.03; C4 0.19 -1.81 1.63; H5 0.18 -2.22 2.64; C6 1.16 -2.20 0.65; C7 2.38 -2.92 0.64; C8 3.63 -2.19 0.80; H9 3.33 -0.72 1.13; O10 4.74 -2.58 1.26; Rh(s) -1.12 0.40 -1.45; Rh(s) 1.00 -1.29 -1.18; Rh(s) 1.35 1.29 -0.58; Rh(s) -2.38 -1.32 0.07; Rh(s) -0.52 -3.22 0.10; Rh(s) 3.11 -3.01 -1.37; Rh(s) 1.73 -4.78 0.06; Rh(s) 5.63 -2.18 -0.65; Rh(s) 3.53 -0.46 -0.49"}}, "run_times": ["a search for a fragment's poses with the learned potential PET-MAD (82 atoms): 884 s on 16 vCPUs (AMD EPYC).", "a search for a step's saddles with the learned potential PET-MAD (82 atoms): 859 s on 16 vCPUs (Intel Xeon).", "rev-vdW-DF2 search for a saddle and its ends in our DFT code, with the learned potential PET-MAD choosing the steps, 2 runs (82 atoms): 515 to 914 s each on 16 vCPUs (AMD EPYC).", "rev-vdW-DF2 relaxation of a slab in our DFT code (72 atoms): 34 s on 16 vCPUs (AMD EPYC).", "rev-vdW-DF2 single point on a slab in our DFT code, with a search for lower electronic states, 3 runs (72 to 82 atoms): 25 to 679 s each on 16 vCPUs (AMD EPYC, Intel Xeon).", "r²SCAN+rVV10 single point on a slab in our DFT code, with a search for lower electronic states, 2 runs (72 to 82 atoms): 122 to 221 s each on 16 vCPUs (AMD EPYC).", "optB88-vdW single point on a slab in our DFT code, with a search for lower electronic states, 2 runs (72 to 82 atoms): 38 to 87 s each on 16 vCPUs (AMD EPYC).", "RPBE single point on a slab in our DFT code, with a search for lower electronic states, 2 runs (72 to 82 atoms): 29 to 60 s each on 16 vCPUs (AMD EPYC, Intel Xeon).", "searches for saddles and their ends with a learned potential, and not DFT (82 atoms): 25 s on one shared H100.", "rev-vdW-DF2 force constants of an adsorbate by finite differences in our DFT code, 2 runs (82 atoms): 543 to 989 s each on 16 vCPUs (AMD EPYC, Intel Xeon)."]}